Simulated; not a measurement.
{"formula": "Nb7W", "space_group": "I4/mmm", "property": "plasma frequency and Fermi velocity", "method": {"name": "r²SCAN", "program": "The DFT code and BoltzTraP2 26.3.1", "known_error": "In our tests on 28 metals, its plasma frequencies missed the measured ones by 13% in the median and were mostly too high, most of all in the magnets Fe and FeSn, at 1.7 and 2.6 times the measured."}, "notes": ["BoltzTraP2 interpolated the bands from 2326 irreducible k-points. The sums over the Fermi surface are at 300 K, without spin–orbit coupling. The plasma frequency is Drude's, unscreened. All electrons are taken to have one mean free path λ, which isn't calculated. Correlations that make electrons heavier are left out."], "structure": {"cell": {"a": 4.641, "c": 13.149}, "sites": [["Nb", "2a", 0, 0, 0], ["Nb", "4e", 0, 0, 0.2511], ["Nb", "8g", 0, 0.5, 0.1226], ["W", "2b", 0, 0, 0.5]], "relaxed_in": "r²SCAN", "starting_structure": "a calculated one from the Alexandria database"}, "values": {"plasma_frequency_eV": 7.64, "rms_fermi_velocity_1e5_m_per_s": 5.78, "resistivity_times_mean_free_path_1e-16_ohm_m2": 5.21, "lowest_plasma_frequency_eV": 6.94, "highest_plasma_frequency_eV": 7.97, "resistivity_times_mean_free_path_along_best_axis_1e-16_ohm_m2": 4.72, "resistivity_times_mean_free_path_along_worst_axis_1e-16_ohm_m2": 6.58}, "ground_state": {"method": "r²SCAN", "program": "dft", "energy_above_hull_meV_per_atom": 7, "magnetic_order": "none"}, "notes_on_the_results": {"notes": ["The plasma frequency is 7.97 eV in the ab plane and 6.94 along c, with a root mean square of 7.64. On their own k-mesh, these sums have 1.18 states per eV and atom at the Fermi level.", "The resistivity times λ is 4.72 × 10⁻¹⁶ Ω m² in the ab plane and 6.58 along c, with a harmonic mean of 5.21."]}, "run_times": {"this_property": ["r²SCAN single point with band energies, 2 runs (8 atoms, 288 k-points): 15 s (bands at 60 k-points) and 19 s (bands at 153 k-points) on 4 vCPUs (AMD EPYC).", "r²SCAN single point with band energies, 8 runs (8 atoms, 288 k-points): from 9 s (bands at 320 k-points) to 18 s (bands at 1,163 k-points) on 16 vCPUs (AMD EPYC), summing to 96 s.", "BoltzTraP2, band interpolation and Boltzmann transport, 5 runs (8 atoms): from 13 s (9 bands, 60 irreducible k-points) to 47 s (10 bands, 2,326 irreducible k-points) on 4 vCPUs (Intel Xeon), summing to 1.8 min.", "Together these used 35 vCPU-minutes."]}}